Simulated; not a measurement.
{"formula": "SrScPd2Al", "space_group": "I-4m2", "property": "plasma frequency and Fermi velocity", "method": {"name": "r²SCAN", "program": "The DFT code and BoltzTraP2 26.3.1", "known_error": "In our tests on 28 metals, its plasma frequencies missed the measured ones by 13% in the median and were mostly too high, most of all in the magnets Fe and FeSn, at 1.7 and 2.6 times the measured."}, "notes": ["BoltzTraP2 interpolated the bands from 180 irreducible k-points. The sums over the Fermi surface are at 300 K, without spin–orbit coupling. The plasma frequency is Drude's, unscreened. All electrons are taken to have one mean free path λ, which isn't calculated. Correlations that make electrons heavier are left out."], "values": {"plasma_frequency_eV": 3.84, "rms_fermi_velocity_1e5_m_per_s": 4.37, "resistivity_times_mean_free_path_1e-16_ohm_m2": 15.6, "lowest_plasma_frequency_eV": 3.55, "highest_plasma_frequency_eV": 3.98, "resistivity_times_mean_free_path_along_best_axis_1e-16_ohm_m2": 14.6, "resistivity_times_mean_free_path_along_worst_axis_1e-16_ohm_m2": 18.1}, "structure": {"cell": {"a": 4.293, "c": 11.804}, "sites": [["Sr", "2a", 0, 0, 0], ["Sc", "2c", 0, 0.5, 0.25], ["Pd", "4e", 0, 0, 0.3822], ["Al", "2d", 0, 0.5, 0.75]], "relaxed_in": "r²SCAN", "starting_structure": "a calculated one from the Alexandria database"}, "ground_state": {"method": "r²SCAN", "program": "dft", "energy_above_hull_meV_per_atom": 67, "magnetic_order": "none"}, "notes_on_the_results": {"notes": ["The plasma frequency is 3.98 eV in the ab plane and 3.55 along c, with a root mean square of 3.84. On their own k-mesh, these sums have 0.64 states per eV and atom at the Fermi level.", "The resistivity times λ is 14.6 × 10⁻¹⁶ Ω m² in the ab plane and 18.1 along c, with a harmonic mean of 15.6."]}, "run_times": {"this_property": ["r²SCAN single point with band energies, 3 runs (5 atoms, 400 k-points): from 14 s (bands at 87 k-points) to 29 s (bands at 320 k-points) on 4 vCPUs (AMD EPYC), summing to 62 s.", "BoltzTraP2, band interpolation and Boltzmann transport, 2 runs (5 atoms, 4 bands): 4 s (180 irreducible k-points) and 5 s (87 irreducible k-points) on 4 vCPUs (Intel Xeon).", "Together these used 4.7 vCPU-minutes."]}}